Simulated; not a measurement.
{"formula": "Rb2ZnF4", "space_group": "I4/mmm", "property": "band gap", "method": {"name": "HSE06, without phonons or spin–orbit coupling, but for the values that name the coupling", "program": "dft"}, "notes": ["Coordinates of k are in the reciprocal axes of the conventional cell."], "structure": {"cell": {"a": 4.131, "c": 13.675}, "sites": [["Rb", "4e", 0, 0, 0.3538], ["Zn", "2a", 0, 0, 0], ["F", "4c", 0, 0.5, 0], ["F", "4e", 0, 0, 0.147]], "relaxed_in": "r²SCAN", "starting_structure": "a calculated one from the Materials Project"}, "values": {"band_gap_eV": 6.8, "gap_type": "indirect", "valence_top_at": "zone-boundary point k = (0.5, 0.5, 0)", "conduction_bottom_at": "Γ", "least_direct_gap_eV": 7.95, "least_direct_gap_at": "Γ", "band_gap_with_spin_orbit_eV": 6.8}, "ground_state": {"method": "r²SCAN", "program": "dft", "energy_above_hull_meV_per_atom": 0, "band_gap_eV": 5.16, "magnetic_order": "none"}, "notes_on_the_results": {"notes": ["Spin–orbit coupling doesn't change the gap in r²SCAN on this structure, and so is taken not to change HSE06's."], "on_the_method": {"known_error": "In our tests on 19 halides to which it gave over 6 eV, HSE06 was 2 eV narrower than the measured gap on average."}}, "run_times": {"this_property": ["HSE06 single point with band energies (7 atoms, 75 k-points, bands at 4 k-points): 5 s on 16 vCPUs (AMD EPYC).", "r²SCAN+SOC single point with band energies (7 atoms, 72 k-points, with a search for the band edges over many further k-points): 6 s on 16 vCPUs (Intel Xeon).", "Together these used 2.9 vCPU-minutes.", "Of these, the runs added for a study of the band edges with spin–orbit coupling (methods run: r²SCAN+SOC) used 96 vCPU-seconds.", "A calculation may also rest on runs that weren't added for it."]}}